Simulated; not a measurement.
{"series": "A metal's adatom takes a ligand from the terrace and desorbs (the metal and its face: Re on Re(0001); the element that it takes: Br; its other ligands, which are O atoms: 0; the atoms of that element on the cell's terrace: 4)", "what_changes": "the atoms of that element that it already has", "about": "These values are gathered from the members' own records, and the series may have further members that aren't given here. A pair of members is compared in the methods that have both. The methods disagree on it if two put it in opposite orders, each by more than any stated margin, and it's otherwise too close to tell if one is within that margin. Signs are counted likewise. A percentage is null where the mean size is within the margin. Agreement between methods doesn't show that they're right.", "quantities": [{"quantity": "the reaction energy of the ligand's uptake, to the lowest adsorbed product found, in eV", "methods_and_checks": ["Plane-wave PAW DFT on slabs in the DFT code, with no zero-point terms. A learned potential proposed the structures, r²SCAN+rVV10 converged them, and any other method is a single point on those. This sort of step hasn't been checked against measurements. In a related check of 14 measured bonds of H, O, Cl and I atoms to metals, r²SCAN+rVV10 overbound by a mean 12% (28% in the four with a halogen), where RPBE erred by 5%. RPBE has no dispersion term, so can put a state that dispersion binds, as it does a large adsorbed molecule, far too high. The methods' agreement is therefore also counted without it."], "members": [{"member": "1", "note": "Its own record lists a doubt.", "r²SCAN+rVV10": -0.08, "rev-vdW-DF2": -0.09, "RPBE": 0.07}, {"member": "2", "note": "Its own record lists a doubt.", "r²SCAN+rVV10": 0.7, "rev-vdW-DF2": 0.63, "RPBE": 0.42}, {"member": "3", "note": "Its own record lists a doubt. One of its adsorbed product's ligands still sits in a hollow of the terrace.", "r²SCAN+rVV10": 0.1, "rev-vdW-DF2": 0.01, "RPBE": 0.27}], "agreement": {"margin": 0.03, "all methods but RPBE": {"on_each_member's_sign": {"agree": 2, "disagree": 0, "too_close_to_tell": 1}, "on_each_pair's_order": {"agree": 3, "disagree": 0}}, "all methods": {"on_each_member's_sign": {"agree": 1, "disagree": 1, "too_close_to_tell": 1}, "on_each_pair's_order": {"agree": 3, "disagree": 0}}, "rev-vdW-DF2 against r²SCAN+rVV10": {"on_each_member's_sign": {"agree": 2, "disagree": 0, "too_close_to_tell": 1}, "on_each_pair's_order": {"agree": 3, "disagree": 0}, "mean_difference": -0.0567, "mean_absolute_difference_as_percent_of_the_mean_size": 19.3, "mean_absolute_difference_in_changes_between_members_as_percent_of_their_mean_size": 10.3}, "RPBE against r²SCAN+rVV10": {"on_each_member's_sign": {"agree": 2, "disagree": 1}, "on_each_pair's_order": {"agree": 3, "disagree": 0}, "mean_difference": 0.0133, "mean_absolute_difference_as_percent_of_the_mean_size": 68.2, "mean_absolute_difference_in_changes_between_members_as_percent_of_their_mean_size": 57.7}}}, {"quantity": "the desorption energy of the lowest adsorbed product found, in eV", "methods_and_checks": ["Plane-wave PAW DFT on slabs in the DFT code, with no zero-point terms. A learned potential proposed the structures, r²SCAN+rVV10 converged them, and any other method is a single point on those. This sort of step hasn't been checked against measurements. In a related check of 14 measured bonds of H, O, Cl and I atoms to metals, r²SCAN+rVV10 overbound by a mean 12% (28% in the four with a halogen), where RPBE erred by 5%. RPBE has no dispersion term, so can put a state that dispersion binds, as it does a large adsorbed molecule, far too high. The methods' agreement is therefore also counted without it."], "members": [{"member": "1", "note": "Its own record lists a doubt.", "r²SCAN+rVV10": 6.14, "rev-vdW-DF2": 6.45, "RPBE": 4.54}, {"member": "2", "note": "Its own record lists a doubt.", "r²SCAN+rVV10": 5.87, "rev-vdW-DF2": 5.91, "RPBE": 3.84}, {"member": "3", "note": "Its own record lists a doubt. One of its adsorbed product's ligands still sits in a hollow of the terrace.", "r²SCAN+rVV10": 5.96, "rev-vdW-DF2": 5.74, "RPBE": 3.09}], "agreement": {"margin": 0.03, "all methods but RPBE": {"on_each_member's_sign": {"agree": 3, "disagree": 0}, "on_each_pair's_order": {"agree": 2, "disagree": 1}}, "all methods": {"on_each_member's_sign": {"agree": 3, "disagree": 0}, "on_each_pair's_order": {"agree": 2, "disagree": 1}}, "rev-vdW-DF2 against r²SCAN+rVV10": {"on_each_member's_sign": {"agree": 3, "disagree": 0}, "on_each_pair's_order": {"agree": 2, "disagree": 1}, "mean_difference": 0.0433, "mean_absolute_difference_as_percent_of_the_mean_size": 3.2, "mean_absolute_difference_in_changes_between_members_as_percent_of_their_mean_size": 196.3}, "RPBE against r²SCAN+rVV10": {"on_each_member's_sign": {"agree": 3, "disagree": 0}, "on_each_pair's_order": {"agree": 2, "disagree": 1}, "mean_difference": -2.17, "mean_absolute_difference_as_percent_of_the_mean_size": 36.2, "mean_absolute_difference_in_changes_between_members_as_percent_of_their_mean_size": 470.4}}}, {"quantity": "the reaction energy, to the product in the gas, in eV", "methods_and_checks": ["Plane-wave PAW DFT on slabs in the DFT code, with no zero-point terms. A learned potential proposed the structures, r²SCAN+rVV10 converged them, and any other method is a single point on those. This sort of step hasn't been checked against measurements. In a related check of 14 measured bonds of H, O, Cl and I atoms to metals, r²SCAN+rVV10 overbound by a mean 12% (28% in the four with a halogen), where RPBE erred by 5%. RPBE has no dispersion term, so can put a state that dispersion binds, as it does a large adsorbed molecule, far too high. The methods' agreement is therefore also counted without it."], "members": [{"member": "1", "note": "Its own record lists a doubt.", "r²SCAN+rVV10": 6.06, "rev-vdW-DF2": 6.36, "RPBE": 4.61}, {"member": "2", "note": "Its own record lists a doubt.", "r²SCAN+rVV10": 6.57, "rev-vdW-DF2": 6.54, "RPBE": 4.26}, {"member": "3", "note": "Its own record lists a doubt. One of its adsorbed product's ligands still sits in a hollow of the terrace.", "r²SCAN+rVV10": 6.06, "rev-vdW-DF2": 5.76, "RPBE": 3.36}], "agreement": {"margin": 0.03, "all methods but RPBE": {"on_each_member's_sign": {"agree": 3, "disagree": 0}, "on_each_pair's_order": {"agree": 2, "disagree": 0, "too_close_to_tell": 1}}, "all methods": {"on_each_member's_sign": {"agree": 3, "disagree": 0}, "on_each_pair's_order": {"agree": 1, "disagree": 1, "too_close_to_tell": 1}}, "rev-vdW-DF2 against r²SCAN+rVV10": {"on_each_member's_sign": {"agree": 3, "disagree": 0}, "on_each_pair's_order": {"agree": 2, "disagree": 0, "too_close_to_tell": 1}, "mean_difference": -0.01, "mean_absolute_difference_as_percent_of_the_mean_size": 3.4, "mean_absolute_difference_in_changes_between_members_as_percent_of_their_mean_size": 117.6}, "RPBE against r²SCAN+rVV10": {"on_each_member's_sign": {"agree": 3, "disagree": 0}, "on_each_pair's_order": {"agree": 1, "disagree": 1, "too_close_to_tell": 1}, "mean_difference": -2.15, "mean_absolute_difference_as_percent_of_the_mean_size": 34.6, "mean_absolute_difference_in_changes_between_members_as_percent_of_their_mean_size": 245.1}}}]}